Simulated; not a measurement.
{"formula": "Ni2IrSi", "space_group": "Fmmm", "property": "relaxed structure and formation energy", "method": {"name": "r²SCAN", "program": "dft", "known_error": "On magnetic metals in our tests, it missed measured formation enthalpies by 0.08 eV per atom and volumes by 2% on average. Its competing phases and elements may have used any of our builds. Put on one zero, their energies agreed within 0.13 meV per atom in nine of ten, but about one magnetic run in fifty ended in another state."}, "notes": ["A learned potential took the relaxation's first steps, and DFT finished it. No distortion of lower symmetry was looked for, except any that an order of spins or orbitals brings, so the crystal may be unstable against one.", "The values with spin–orbit coupling rest on a further run, with no atom moved and the spins started along c. All the others leave it out.", "The hull is built from a list of measured and predicted phases of these elements, in the same method. Most of those were relaxed by a learned potential and then loosely by DFT, which in a few left the potential's cell as it was.", "In our tests the cohesive energies of 22 transition metals missed by 0.4 eV per atom on average, and a compound carries its elements' errors in proportion.", "The states at the Fermi level are averaged over about 0.1 eV.", "A label such as Ni1 counts that element's sites, in the structure's order.", "The formation energy is relative to ferromagnetic fcc Ni, fcc Ir and diamond Si.", "Our list of phases has no other structure of this formula, so none was compared."], "caution": "Some of these results are doubtful; see the notes after them.", "values": {"formation_energy_eV_per_atom": -0.421, "energy_above_hull_meV_per_atom": 19, "cohesive_energy_eV_per_atom": 5.7, "band_gap_eV": 0.0, "states_at_fermi_level_per_eV_per_atom": 0.57, "unenhanced_sommerfeld_coefficient_mJ_per_K2_per_mol_of_atoms": 1.34, "density_g_per_cm3": 12.02, "volume_Å3_per_atom": 11.66, "magnetic_order": "ferromagnetic", "kind_of_order_is_decided_in_this_method": false, "net_moment_μB_per_formula_unit": 0.87, "formation_energy_with_spin_orbit_eV_per_atom": -0.417, "band_gap_with_spin_orbit_eV": 0.0, "states_at_fermi_level_with_spin_orbit_per_eV_per_atom": 0.6, "dimensions_of_bonding": 3, "is_polar": false, "nearest_neighbours_Å": {"Ni–Si": 2.33, "Ir–Si": 2.43, "Ni–Ni": 2.5}, "neighbours": {"Ni1": "4 Ni at 2.50 Å, 4 Si at 2.55 Å and 4 Ir at 2.64 Å [distorted cuboctahedron]", "Ni2": "4 Si (2 at 2.33 and 2 at 2.92 Å), 4 Ni at 2.50 Å and 4 Ir (2 at 2.56 and 2 at 2.58 Å)", "Ir": "4 Si (2 at 2.43 and 2 at 2.59 Å), 8 Ni (2 at 2.56, 2 at 2.58 and 4 at 2.64 Å) and 1 Ir at 2.81 Å", "Si": "8 Ni (2 at 2.33, 4 at 2.55 and 2 at 2.92 Å) and 4 Ir (2 at 2.43 and 2 at 2.59 Å)"}, "shortest_distances_of_other_pairs_Å": {"Si–Si": 3.3}, "lowest_mixture_of_other_formulas": [{"formula": "NiIrSi", "space_group": "F-43m", "share_of_atoms": 0.5, "formation_energy_eV_per_atom": -0.581, "structure_is_from": "OQMD"}, {"formula": "Ni3Si", "space_group": "Pm-3m", "share_of_atoms": 0.333, "formation_energy_eV_per_atom": -0.437, "structure_is_from": "the Materials Project"}, {"formula": "NiIr", "space_group": "I4_1/amd", "share_of_atoms": 0.167, "formation_energy_eV_per_atom": -0.021, "structure_is_from": "Alexandria"}], "energy_above_that_mixture_meV_per_atom": 19}, "structure": {"cell": {"a": 6.801, "b": 7.263, "c": 7.555}, "sites": [["Ni", "8f", 0.25, 0.25, 0.25], ["Ni", "8i", 0, 0, 0.2169], ["Ir", "8g", 0.2936, 0, 0], ["Si", "8h", 0, 0.2273, 0]], "relaxed_in": "r²SCAN", "before_relaxation": {"source": "a calculated one from the Alexandria database", "space_group": "Fmmm", "cell": {"a": 6.869, "b": 7.408, "c": 7.546}, "sites": [["Ni", "8f", 0.25, 0.25, 0.25], ["Ni", "8i", 0, 0, 0.2106], ["Ir", "8g", 0.2978, 0, 0], ["Si", "8h", 0, 0.2298, 0]]}}, "notes_on_the_results": {"notes": ["The relaxed crystal is itself among the listed phases, one from Alexandria.", "The magnetic order is undecided, since the lowest states are too close to rank with confidence. DFT often gives a metal weak moments that the real one lacks, so this one's may not be real."]}, "run_times": {"relaxation_and_ground_state": ["The learned potential PET-OMat, first guess at the structure, which DFT may not use (8 atoms): 13 s on 4 vCPUs (AMD EPYC).", "r²SCAN single point, 18 runs (8 atoms): from 8 s (7×7×7 k-mesh, light settings) to 33 s (7×7×7 k-mesh, spin-polarised, light settings) on 4 vCPUs (AMD EPYC), summing to 5.5 min.", "r²SCAN single point, 28 runs (spin-polarised): from 8 s (8 atoms, 7×7×7 k-mesh, light settings) to 38 s (8 atoms, 10×10×10 k-mesh) on 16 vCPUs (AMD EPYC), summing to 8.1 min.", "r²SCAN relaxation, 4 runs (6 steps): from 12 s (8 atoms, 432 k-points, spin-polarised) to 35 s (16 atoms, 216 k-points, spin-polarised) on 16 vCPUs (AMD EPYC), summing to 86 s.", "r²SCAN single point (8 atoms, 7×7×7 k-mesh, spin-polarised, light settings): 2.0 min on 4 vCPUs (AMD EPYC).", "r²SCAN single point with band energies (8 atoms, 10×10×10 k-mesh, bands at 366 k-points, spin-polarised): 21 s on 16 vCPUs (AMD EPYC).", "r²SCAN single point with density of states (8 atoms, 6×6×6 k-mesh, 12×12×12 k-mesh for the density of states, spin-polarised): 13 s on 16 vCPUs (AMD EPYC).", "r²SCAN+SOC single point with density of states (8 atoms, 6×6×6 k-mesh, 12×12×12 k-mesh for the density of states): 34 s on 16 vCPUs (AMD EPYC).", "Together these used 3.4 vCPU-hours."]}}